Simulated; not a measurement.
{"formula": "Sc3NbPd12", "space_group": "P4/mmm", "property": "electric field gradients and quadrupole couplings", "method": {"name": "r²SCAN", "program": "our DFT code", "known_error": "In our tests on 74 crystals, 83 quadrupole couplings of various elements lay typically 10% from the measured ones, and within 25% four times in five, though small ones can be far off."}, "notes": ["The gradients are for atoms at rest. Vzz is the tensor's principal value of largest size. A coupling is the size of eQVzz/h, for the isotope's tabulated quadrupole moment Q (Stone, IAEA, INDC(NDS)-0833, 2021). A site's number counts its element's sites in the structure's order."], "caution": "Some of these results are doubtful; see the notes after them.", "structure": {"cell": {"a": 3.958, "c": 15.899}, "sites": [["Sc", "1a", 0, 0, 0], ["Sc", "2g", 0, 0, 0.2468], ["Nb", "1b", 0, 0, 0.5], ["Pd", "1c", 0.5, 0.5, 0], ["Pd", "1d", 0.5, 0.5, 0.5], ["Pd", "2h", 0.5, 0.5, 0.2534], ["Pd", "4i", 0, 0.5, 0.1264], ["Pd", "4i", 0, 0.5, 0.3801]], "relaxed_in": "r²SCAN", "starting_structure": "a calculated one from the Alexandria database"}, "values": {"sites": {"Sc1": {"Vzz_1e21_V_per_m2": 0.0}, "Sc2": {"Vzz_1e21_V_per_m2": 0.21, "asymmetry": 0.0, "isotope": "45Sc", "quadrupole_coupling_size_MHz": 1.14, "highest_NQR_line_MHz": 0.244}, "Nb": {"Vzz_1e21_V_per_m2": -1.46, "asymmetry": 0.0, "Vzz_axis": "along c", "isotope": "93Nb", "quadrupole_coupling_size_MHz": 11.3, "highest_NQR_line_MHz": 1.88}, "Pd1": {"Vzz_1e21_V_per_m2": -10.3, "asymmetry": 0.0, "isotope": "105Pd", "quadrupole_coupling_size_MHz": 165, "highest_NQR_line_MHz": 49.4}, "Pd2": {"Vzz_1e21_V_per_m2": -9.06, "asymmetry": 0.0, "isotope": "105Pd", "quadrupole_coupling_size_MHz": 145, "highest_NQR_line_MHz": 43.4}, "Pd3": {"Vzz_1e21_V_per_m2": -8.44, "asymmetry": 0.0, "isotope": "105Pd", "quadrupole_coupling_size_MHz": 135, "highest_NQR_line_MHz": 40.4}, "Pd4": {"Vzz_1e21_V_per_m2": -9.34, "asymmetry": 0.07, "isotope": "105Pd", "quadrupole_coupling_size_MHz": 149, "highest_NQR_line_MHz": 44.7}, "Pd5": {"Vzz_1e21_V_per_m2": -7.94, "asymmetry": 0.1, "isotope": "105Pd", "quadrupole_coupling_size_MHz": 127, "highest_NQR_line_MHz": 38.0}}}, "ground_state": {"method": "r²SCAN", "program": "our DFT code", "energy_above_hull_meV_per_atom": 0, "magnetic_order": "none"}, "notes_on_the_results": {"notes": ["At Nb, a coarser mesh of k-points changes the gradient by 11%.", "By Löwdin's projections, Nb's d orbitals hold 4.04 electrons, and dxy + dx²−y² − (dxz + dyz)/2 − dz² is −0.05, with z along the axis of Vzz. These counts move charge from anions to cations, so they compare only between sites with like neighbours, and to about 0.03 electron. A positive imbalance makes Vzz more positive, but uneven p orbitals, which aren't counted, often outweigh it.", "At Sc1, Vzz is under 0.005 in size, and is counted as zero.", "The gradient at Pd1, Pd2, Pd3, Pd4 and Pd5 is what is left of large parts that cancel. In our repeats of gradients over 0.3 × 10²¹ V/m² that passed our other checks, our DFT code's and VASP's sizes differed by over a quarter at 3 of 36 sites of Pd and 12 of 55 of Pt.", "At Sc2, Pd1, Pd2, Pd3, Pd4 and Pd5, a coarser mesh of k-points may change the gradient by up to a quarter, or by 0.04 × 10²¹ V/m² where it is small."]}, "run_times": {"this_property": ["Our DFT code, r²SCAN single point with electric field gradients (16 atoms, 768 k-points): 15 s on 16 vCPUs (AMD EPYC).", "Our DFT code, r²SCAN single point with electric field gradients (16 atoms, 392 k-points): 37 s on 4 vCPUs (AMD EPYC).", "Our DFT code, r²SCAN single point (16 atoms, 864 k-points): 22 s on 16 vCPUs (AMD EPYC).", "Together these used 12 vCPU-minutes."]}}